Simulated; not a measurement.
{"material": "Au(001) on PtSi(111) (MnP structure)", "family": "metal films on silicides and a germanide", "design": {"metal": "Au(001)", "substrate": "PtSi(111)"}, "interface": "Au(001) on PtSi(111) (MnP structure)", "metal_structure": "fcc", "model": "A clean film on a clean face, at 0 K. It is strained to a common cell with at least six of its atoms to a layer, and never to a smaller one or a multiple of that, even where the two lattices match, so it usually meets the face at many different sites. The work of adhesion is the work to part them, or twice the metal's surface energy if that is less. The contact angle follows from it by the Young–Dupré equation.", "method": "r²SCAN+rVV10 with PAW at 450 eV, in the DFT code. The learned potential PET-MAD searched for the face's reconstruction and the film's placing, and DFT relaxed the lowest that it found, with the ceramic's lower half held and the film's outer layers rigid. There is no dipole correction. Each material's crystal and surface energy, and an insulator's band edges, were calculated once beforehand, and aren't among this design's timed runs.", "check_against_measurements": {"summary": "No measurement of wetting was found for these crystals, so the values are unchecked. On insulating oxides and halides, the same method's changes were 0.73 J/m² off, against 0.84 for predicting none.", "properties": {}}, "work_of_adhesion_J_per_m2": 2.33, "work_to_part_J_per_m2": 2.33, "work_to_part_before_sides_relax_J_per_m2": 2.56, "work_to_part_by_PET_MAD_J_per_m2": 1.69, "given_back_as_sides_relax_J_per_m2": {"film": 0.13, "ceramic": 0.1}, "contact_angle_degrees": 48, "metal_surface_energy_J_per_m2": 1.39, "ceramic_surface_energy_mean_of_both_faces_J_per_m2": 1.62, "first_layer_above_highest_ceramic_atom_angstrom": 1.8, "first_layer_to_nearest_ceramic_atom": {"Au–Pt": {"least_angstrom": 2.63, "mean_angstrom": 2.9, "film_atoms": 11, "film_atoms_near_the_least": 8, "near_means_within_angstrom": 0.35}, "Au–Si": {"least_angstrom": 2.45, "mean_angstrom": 2.72, "film_atoms": 11, "film_atoms_near_the_least": 8, "near_means_within_angstrom": 0.35}}, "in_the_top_angstrom_of_a_cell_of_the_bare_face": "3 Pt and 3 Si", "area_angstrom2": 88.7, "film_principal_strains": [0.0272, -0.066], "angle_as_laid_between_film_shortest_in_plane_bond_and_face_shortest_repeat_degrees": 24.4, "k_mesh": [4, 2, 1], "crystals": ["PtSi is indexed in Pnma, with a = 5.602 Å, b = 3.598 Å, c = 5.934 Å, as DFT relaxed it. It started from the Crystallography Open Database's entry 2106969, which PET-MAD relaxed first."], "structure_relaxed_by_PET_MAD": {"cell_angstrom": [[6.658, 0.0, 0.0], [2.769, 13.324, 0.0], [0.0, 0.0, 28.894]], "elements": ["Pt", "Pt", "Si", "Si", "Pt", "Pt", "Si", "Si", "Si", "Si", "Pt", "Pt", "Si", "Si", "Pt", "Pt", "Pt", "Pt", "Si", "Si", "Pt", "Pt", "Si", "Si", "Si", "Si", "Pt", "Pt", "Si", "Si", "Pt", "Pt", "Pt", "Pt", "Si", "Si", "Pt", "Pt", "Si", "Si", "Si", "Si", "Pt", "Pt", "Si", "Si", "Pt", "Pt", "Pt", "Pt", "Si", "Si", "Pt", "Pt", "Si", "Si", "Si", "Si", "Pt", "Pt", "Si", "Si", "Pt", "Pt", "Au", "Au", "Au", "Au", "Au", "Au", "Au", "Au", "Au", "Au", "Au", "Au", "Au", "Au", "Au", "Au", "Au", "Au", "Au", "Au", "Au", "Au", "Au", "Au", "Au", "Au", "Au", "Au", "Au", "Au", "Au", "Au", "Au", "Au", "Au", "Au", "Au", "Au", "Au", "Au", "Au", "Au", "Au", "Au"], "positions_angstrom": [[6.367, 6.49, 5.5], [4.423, 13.152, 5.5], [4.056, 5.944, 5.728], [8.77, 12.606, 5.728], [4.206, 0.935, 6.179], [2.261, 7.597, 6.179], [5.86, 2.681, 6.113], [3.916, 9.343, 6.113], [1.598, 2.088, 5.836], [6.312, 8.749, 5.836], [3.238, 3.707, 6.345], [7.952, 10.369, 6.345], [1.461, 5.281, 6.524], [6.174, 11.943, 6.524], [5.624, 4.694, 7.447], [3.679, 11.356, 7.447], [6.607, 0.835, 7.76], [4.662, 7.497, 7.76], [4.127, 0.504, 8.471], [2.183, 7.166, 8.471], [2.303, 2.1, 8.751], [7.017, 8.762, 8.751], [3.786, 3.994, 8.802], [8.5, 10.656, 8.802], [6.461, 2.941, 8.902], [4.517, 9.603, 8.902], [1.311, 4.856, 9.015], [6.024, 11.518, 9.015], [6.176, 6.468, 9.291], [4.232, 13.13, 9.291], [3.64, 6.087, 10.049], [8.354, 12.748, 10.049], [4.653, 2.156, 10.428], [2.708, 8.832, 10.403], [2.199, 1.765, 11.183], [6.883, 8.423, 11.167], [7.048, 3.385, 11.383], [5.11, 10.061, 11.369], [1.863, 5.353, 11.562], [6.594, 12.003, 11.581], [4.534, 4.264, 11.628], [2.583, 10.937, 11.605], [6.048, 6.126, 11.673], [4.107, 12.783, 11.667], [6.156, 1.082, 12.016], [4.207, 7.74, 11.967], [3.618, 0.74, 12.841], [1.675, 7.441, 12.801], [2.701, 3.652, 13.057], [7.459, 10.236, 13.042], [6.922, 3.036, 13.842], [4.916, 9.709, 13.785], [5.177, 4.659, 14.089], [3.227, 11.345, 14.094], [4.888, 12.946, 14.587], [6.784, 6.322, 14.626], [2.524, 5.61, 14.455], [7.342, 12.162, 14.517], [6.072, 0.744, 14.369], [4.072, 7.413, 14.307], [4.358, 2.452, 14.794], [2.311, 9.094, 14.798], [2.023, 1.932, 15.019], [6.528, 8.62, 15.082], [10.568, 10.086, 16.718], [8.123, 8.767, 17.195], [11.57, 7.54, 17.036], [11.651, 13.455, 17.067], [9.018, 12.368, 16.798], [13.154, 11.111, 16.637], [12.978, 17.109, 16.862], [10.226, 16.033, 17.238], [14.337, 14.743, 17.017], [11.685, 19.478, 16.857], [15.604, 18.438, 16.824], [12.508, 9.382, 19.035], [9.816, 8.125, 19.249], [7.016, 6.896, 19.117], [13.697, 12.902, 19.121], [11.087, 11.691, 19.135], [8.491, 10.602, 19.206], [15.051, 16.594, 19.22], [12.392, 15.351, 19.191], [9.677, 14.08, 19.208], [13.756, 18.98, 19.092], [11.122, 17.831, 19.194], [10.42, 9.913, 21.344], [7.747, 8.701, 21.344], [11.732, 7.49, 21.344], [11.78, 13.546, 21.344], [9.107, 12.335, 21.344], [13.092, 11.124, 21.344], [13.14, 17.18, 21.344], [10.468, 15.969, 21.344], [14.453, 14.758, 21.344], [11.828, 19.603, 21.344], [15.813, 18.392, 21.344], [12.412, 9.307, 23.394], [9.739, 8.096, 23.394], [7.066, 6.884, 23.394], [13.773, 12.941, 23.394], [11.1, 11.73, 23.394], [8.427, 10.518, 23.394], [15.133, 16.575, 23.394], [12.46, 15.363, 23.394], [9.787, 14.152, 23.394], [13.821, 18.997, 23.394], [11.148, 17.786, 23.394]]}, "structure_relaxed_by_DFT": {"cell_angstrom": [[6.658, 0.0, 0.0], [2.769, 13.324, 0.0], [0.0, 0.0, 28.894]], "elements": ["Pt", "Pt", "Si", "Si", "Pt", "Pt", "Si", "Si", "Si", "Si", "Pt", "Pt", "Si", "Si", "Pt", "Pt", "Pt", "Pt", "Si", "Si", "Pt", "Pt", "Si", "Si", "Si", "Si", "Pt", "Pt", "Si", "Si", "Pt", "Pt", "Pt", "Pt", "Si", "Si", "Pt", "Pt", "Si", "Si", "Si", "Si", "Pt", "Pt", "Si", "Si", "Pt", "Pt", "Pt", "Pt", "Si", "Si", "Pt", "Pt", "Si", "Si", "Si", "Si", "Pt", "Pt", "Si", "Si", "Pt", "Pt", "Au", "Au", "Au", "Au", "Au", "Au", "Au", "Au", "Au", "Au", "Au", "Au", "Au", "Au", "Au", "Au", "Au", "Au", "Au", "Au", "Au", "Au", "Au", "Au", "Au", "Au", "Au", "Au", "Au", "Au", "Au", "Au", "Au", "Au", "Au", "Au", "Au", "Au", "Au", "Au", "Au", "Au", "Au", "Au"], "positions_angstrom": [[6.367, 6.49, 5.5], [4.423, 13.152, 5.5], [4.056, 5.944, 5.728], [8.77, 12.606, 5.728], [4.206, 0.935, 6.179], [2.261, 7.597, 6.179], [5.86, 2.681, 6.113], [3.916, 9.343, 6.113], [1.598, 2.088, 5.836], [6.312, 8.749, 5.836], [3.238, 3.707, 6.345], [7.952, 10.369, 6.345], [1.461, 5.281, 6.524], [6.174, 11.943, 6.524], [5.624, 4.694, 7.447], [3.679, 11.356, 7.447], [6.607, 0.835, 7.76], [4.662, 7.497, 7.76], [4.127, 0.504, 8.471], [2.183, 7.166, 8.471], [2.303, 2.1, 8.751], [7.017, 8.762, 8.751], [3.786, 3.994, 8.802], [8.5, 10.656, 8.802], [6.461, 2.941, 8.902], [4.517, 9.603, 8.902], [1.311, 4.856, 9.015], [6.024, 11.518, 9.015], [6.176, 6.468, 9.291], [4.232, 13.13, 9.291], [3.64, 6.087, 10.049], [8.354, 12.748, 10.049], [4.654, 2.174, 10.441], [2.713, 8.838, 10.397], [2.205, 1.787, 11.176], [6.886, 8.465, 11.153], [7.058, 3.401, 11.37], [5.103, 10.08, 11.376], [1.863, 5.366, 11.542], [6.586, 12.03, 11.577], [4.536, 4.286, 11.628], [2.576, 10.94, 11.599], [6.052, 6.148, 11.653], [4.096, 12.798, 11.65], [6.166, 1.099, 11.976], [4.217, 7.755, 11.927], [3.578, 0.744, 12.878], [1.657, 7.453, 12.787], [2.693, 3.654, 13.033], [7.435, 10.245, 13.018], [6.917, 3.06, 13.821], [4.905, 9.712, 13.795], [5.151, 4.657, 14.057], [3.193, 11.332, 14.062], [4.782, 12.994, 14.548], [6.722, 6.339, 14.589], [2.497, 5.62, 14.408], [7.334, 12.181, 14.502], [6.097, 0.743, 14.305], [4.078, 7.397, 14.242], [4.358, 2.453, 14.741], [2.317, 9.076, 14.726], [2.005, 1.967, 15.005], [6.523, 8.618, 15.075], [10.646, 10.13, 16.652], [8.236, 8.755, 17.092], [11.503, 7.545, 16.963], [11.717, 13.45, 17.002], [9.081, 12.381, 16.768], [13.239, 11.107, 16.597], [13.038, 17.1, 16.843], [10.267, 16.073, 17.224], [14.391, 14.743, 16.941], [11.682, 19.435, 16.8], [15.595, 18.456, 16.768], [12.521, 9.385, 18.918], [9.83, 8.116, 19.184], [7.02, 6.916, 18.994], [13.707, 12.903, 19.036], [11.081, 11.69, 19.064], [8.481, 10.587, 19.107], [15.043, 16.589, 19.132], [12.398, 15.35, 19.098], [9.685, 14.083, 19.106], [13.775, 18.983, 19.021], [11.132, 17.854, 19.137], [10.399, 9.915, 21.203], [7.726, 8.704, 21.203], [11.712, 7.493, 21.203], [11.76, 13.549, 21.203], [9.087, 12.338, 21.203], [13.072, 11.126, 21.203], [13.12, 17.183, 21.203], [10.447, 15.972, 21.203], [14.433, 14.76, 21.203], [11.808, 19.605, 21.203], [15.793, 18.394, 21.203], [12.392, 9.31, 23.254], [9.719, 8.098, 23.254], [7.046, 6.887, 23.254], [13.753, 12.943, 23.254], [11.08, 11.732, 23.254], [8.407, 10.521, 23.254], [15.113, 16.577, 23.254], [12.44, 15.366, 23.254], [9.767, 14.155, 23.254], [13.801, 19.0, 23.254], [11.128, 17.788, 23.254]]}, "run_times": ["search of a film's placings with PET-MAD (108 atoms): 105 s on 16 vCPUs (AMD EPYC).", "r²SCAN+rVV10 relaxation of a slab, 5 runs (44 to 108 atoms): 74 to 388 s each on 16 vCPUs (AMD EPYC, Intel Xeon)."]}